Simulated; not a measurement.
{"fragment": "SiH", "formula": "SiH", "face": "MnP-type RhSi(011)", "about": "Part of a network of reactions for the thermal atomic layer deposition of RhSi on itself. The slab was cut from the crystal at rev-vdW-DF2's lattice (a = 5.570, b = 3.107, c = 6.393 Å), and is 7.0 Å thick, with its lowest 50% of atoms held and Si outermost. In rev-vdW-DF2 it had the lowest surface energy of 38 endings of 9 low-index faces that aren't polar, each in its smallest cell, at chemical potentials midway between those of the film's equilibria with its two neighbouring solids. In rev-vdW-DF2's tests of this slab with Cl, CO and an adatom, a finer k-mesh than the energies' moved an energy of adsorption by up to 0.02 eV (1.2%), and more held layers by 0.05 eV (3.8%), where the percentages are of those energies' mean size. The film is taken to be this form of the crystal, though it may grow in another, or be amorphous.", "method": "Plane-wave PAW DFT. rev-vdW-DF2 made the structures and vibrations, from starts that learned potentials proposed, and r²SCAN+rVV10, optB88-vdW and RPBE are single points on those structures. optB88-vdW is close kin to rev-vdW-DF2, so their agreement shows little, and RPBE has no dispersion, so it binds large fragments too weakly. A star marks what is adsorbed. Each fragment is alone in its cell on a clean face, where a film that grows is crowded and rough. Energies are electronic, with no zero-point energy unless they say so. The slab is Rh48Si48, with its lowest 48 atoms held, in a cell of 1.58 nm² by 22.5 Å, with a dipole correction. Its k-mesh is 2×2 shifted for structures and 2×2 shifted for energies, which are extrapolated from a Gaussian smearing of 0.2 eV. Each energy had a search for lower electronic states. rev-vdW-DF2's also tested for a magnet, and the other methods have spin only where it found one. Free molecules and solids were relaxed in rev-vdW-DF2 too, in cells and meshes of their own, and each method has one cutoff for them and the slab. Atoms count as bonded within 1.22 times the sum of their covalent radii plus 0.1 Å, and hollows of different stacking aren't told apart. Wavenumbers are with the slab held still, so by the reduced mass the stretch of a bond to one of its atoms is too low, by up to about half where that atom is much the lighter.", "search": "The learned potential PET-MAD relaxed 32 starts, which were made by docking it at random sites. It then tried 16 changes to the lowest. Another learned potential relaxed 48 more starts. DFT relaxed 3 of the proposed structures.", "known_errors": ["Against 9 binding energies of H, O and small molecules on Ru, Rh and Ir, derived from measurements, the mean absolute error was 0.33 eV (29% of the mean size) in rev-vdW-DF2, 0.49 (43%) in r²SCAN+rVV10, 0.33 (29%) in optB88-vdW and 0.29 (25%) in RPBE. In rev-vdW-DF2, all of them were too strong. RPBE's error is mostly that of NH₃ and two alkanes, which it binds too weakly or not at all. In rev-vdW-DF2, 7 differences between them of over 0.2 eV (0.61 on average) were 25% off, and 100% had the right sign. So rev-vdW-DF2 missed our pass mark (0.2 eV and 25%, with differences under 50% off and 85% right in sign). Trends between faces are barely tested. No measured case had a halogen, a precursor or a large ligand, or was on Mo or a compound.", "A random 75 early fragments were searched again, about three times as hard and from another seed. In rev-vdW-DF2 that found a state over 0.1 eV lower (3% of a mean formation energy) in 6 of them, by at most 0.8 eV. The larger ones among them had had about 50 to 65 starts on PET-MAD, where later ones have 112."], "first_starts_that_became_something_else_on_PET-MAD": {"H* + Si*": 5}, "formation_energy_eV": {"reaction": "SiH4(g) → SiH* + 1.5 H2(g)", "rev-vdW-DF2": -0.63, "r²SCAN+rVV10": -0.62, "optB88-vdW": -0.51, "RPBE": -0.37, "range": "0.26 eV, 49% of their mean size (0.12 eV without RPBE)", "signs": "agree"}, "in_rev-vdW-DF2": {"bonded": "Si to 4 Rh and 2 Si", "bonds_to_the_slab_Å": {"Si1–Rh(s)": [2.44, 2.48, 2.59, 2.95], "Si1–Si(s)": [2.47, 2.54]}, "own_bonds_Å": {"Si1–H2": 1.5}, "bader_charge_e": 0.41, "bader_charges_e": {"Si1": 1.0, "H2": -0.6}, "work_function_eV": {"clean": 4.84, "with_it": 4.74}, "d_band_centre_of_the_bonded_atoms_when_clean_eV": -2.06, "largest_move_of_a_slab_atom_Å": 0.26, "wavenumbers_cm-1": "163 217 305 459 483 2069", "poses_and_their_eV_above_it_on_the_structures_mesh": [["Si to 4 Rh and 2 Si", 0.0], ["Si to 2 Rh and 1 Si", 0.19], ["Si to 2 Rh and 2 Si", 0.39]], "structure_Å": "Si1 0.00 0.00 0.88; H2 -0.06 0.07 2.38; Si(s) -0.08 0.24 -1.57; Rh(s) 0.01 2.52 -0.65; Rh(s) 0.54 -1.92 -0.53; Rh(s) -2.04 -0.89 -0.43; Rh(s) 2.07 0.58 -0.36; Si(s) -1.95 1.43 0.10"}, "run_times": ["a search for a fragment's poses with the learned potential PET-MAD (98 atoms): 133 s on 16 vCPUs (AMD EPYC).", "relaxations with a learned potential, and not DFT (98 atoms): 6 s on one shared H100.", "rev-vdW-DF2 relaxation of a slab, 4 runs (96 to 98 atoms): 34 to 96 s each on 16 vCPUs (AMD EPYC).", "rev-vdW-DF2 single point on a slab, with a search for lower electronic states, 3 runs (96 to 98 atoms): 20 to 252 s each on 16 vCPUs (AMD EPYC).", "r²SCAN+rVV10 single point on a slab, with a search for lower electronic states, 2 runs (96 to 98 atoms): 98 to 129 s each on 16 vCPUs (AMD EPYC).", "optB88-vdW single point on a slab, with a search for lower electronic states, 2 runs (96 to 98 atoms): 34 to 44 s each on 16 vCPUs (AMD EPYC).", "RPBE single point on a slab, with a search for lower electronic states, 2 runs (96 to 98 atoms): 19 to 20 s each on 16 vCPUs (AMD EPYC).", "rev-vdW-DF2 force constants of an adsorbate by finite differences in the DFT code (98 atoms): 173 s on 16 vCPUs (AMD EPYC)."]}